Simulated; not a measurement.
{"formula": "Ag2BeSnS4", "space_group": "I-4", "property": "point defect", "of": {"defect": "Co on Sn's site"}, "method": {"name": "HSE06 supercell at one k-point, with the atoms held where r²SCAN left them after a search in PBEsol, and corrected for its size", "program": "VASP 6.6.1, with our DFT code for the band gap and the permittivities, and pydefect 0.10.1 for the correction", "known_error": "Twelve levels of V to Ni in five semiconductors, none an oxide or halide, lay 0.2 eV too near the valence band on average and up to 0.75."}, "notes": ["Charges from +3 to −3 were calculated, in a supercell of 48 atoms whose images lie 10.4 Å apart. There, at one mean-value k-point, away from Γ, VASP relaxed 31 defect structures with PBEsol, and then, with r²SCAN, the best at each charge that the defect held. A relaxation stops, often at its first step in the second functional, once it is predicted to gain under 4 meV more in the first or 8 meV in the second, and that gain is counted. One that runs out of steps may have up to 50 meV left. The size correction (after Kumagai and Oba) uses a static permittivity of 9.5 to 9.7 by axis.", "Where Co has a partly filled d or f shell, its levels are less sure, since its structures and spins come from semilocal functionals, and a hybrid too can misplace such a shell.", "Only the nearest neighbours are listed, so longer bonds may be left out.", "The remaining notes are on the crystal's structure and ground state.", "r²SCAN puts Cu's and Ag's filled d levels too high, so such a compound's gap is typically 0.6 to 1.1 eV too narrow, and can close."], "caution": "Some of these results are doubtful; see the notes after them.", "values": {"host_band_gap_eV": 2.08, "stable_charges": [0, -1, -2], "transition_levels": [{"charges": "0/-1", "above_valence_band_eV": 0.37, "below_conduction_band_eV": 1.71}, {"charges": "-1/-2", "above_valence_band_eV": 1.06, "below_conduction_band_eV": 1.01}]}, "structure": {"cell": {"a": 5.734, "c": 10.32}, "sites": [["Ag", "2a", 0, 0, 0], ["Ag", "2c", 0, 0.5, 0.25], ["Be", "2b", 0, 0, 0.5], ["Sn", "2d", 0, 0.5, 0.75], ["S", "8g", 0.2079, 0.2273, 0.6133]], "relaxed_in": "r²SCAN", "starting_structure": "a calculated one from the Alexandria database"}, "ground_state": {"method": "r²SCAN", "program": "our DFT code", "energy_above_hull_meV_per_atom": 2, "magnetic_order": "none"}, "notes_on_the_results": {"notes": ["VASP then ran HSE06 on five of the defect's structures and on the perfect cell, with the atoms held. Those are the states that were stable in r²SCAN or might become so, with any other spin that lay lowest in PBEsol but that neither of the two could hold, and the hybrid hasn't tested any other charge. The valence-band top is the perfect cell's highest level, moved by r²SCAN's step from its k-point to the true top, and the gap of 2.1 eV is HSE06's by our DFT code. These values leave out spin–orbit coupling, which hardly changes the ground state's gap.", "As the Fermi level rises through the gap, the defect's charge goes from 0 to −1, then −2. (0/−1) lies 0.37 eV above the valence-band top and 1.71 eV below the conduction-band bottom. (−1/−2) lies 1.06 eV above the valence-band top and 1.01 eV below the conduction-band bottom. No positive state was found to be stable in the gap (though the crossing (+1/0) lies only 0.05 eV inside the valence band).", "Counting from the valence-band top, the study from r²SCAN's energies, in the same gap, has (+1/0) at 0.38 eV; (0/−1) at 0.80 eV; (−1/−2) at 1.59 eV.", "At a charge of −1, with four unpaired electrons and 76% of the atoms' spin on one Co, it has 4 S at 2.26 Å, where Sn had 4 S at 2.42 Å. At a charge of −2, with three unpaired electrons and 91% of the atoms' spin on one Co, it has 4 S at 2.29 Å, where Sn had 4 S at 2.42 Å. At a charge of 0, with three unpaired electrons and 80% of the atoms' spin on one Co, it has 4 S at 2.23 Å, where Sn had 4 S at 2.42 Å.", "At a charge of +2, HSE06 leaves a force of 1.1 eV/Å, net of any in the perfect cell, on an atom of a localised state that misses being stable by 0.42 eV, so that state might gain up to some tenths of an eV by relaxing.", "In r²SCAN another spin lay about as low at a charge of +1 and 0. The hybrid may not have been run with that spin, so such a charge may be more stable than it seems here."]}, "run_times": {"this_property": ["Our DFT code, r²SCAN single point (8 atoms, 4×4×4 k-mesh): 7 s on 4 vCPUs (AMD EPYC).", "Our DFT code, HSE06 single point with band energies (8 atoms, 5×5×5 k-mesh, bands at 3 k-points): 65 s on 16 vCPUs (AMD EPYC).", "Our DFT code, r²SCAN single point with band energies (8 atoms, 5×5×5 k-mesh, bands at 4 k-points): 8 s on 4 vCPUs (AMD EPYC).", "Our DFT code, r²SCAN DFPT Γ-point phonons, permittivity and Born charges with their ground state (8 atoms, 128 k-points, further k-points of its own for the field's response): 47 s on 16 vCPUs (AMD EPYC).", "pydefect, finite-size charge corrections, 42 runs: 1 to 3 s each on 4 vCPUs (AMD EPYC), summing to 89 s.", "Its runs, timed or not, include those on the perfect crystal, and the semilocal search for the defect's structures."]}}